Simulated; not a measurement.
{"material": "amorphous Ga₂O₃", "defect": "As in place of Ga", "method": "These results are calculated by density functional theory, in the hybrid HSE06 unless a key names another functional. The film is modelled by 6 periodic cells, with no surface, which were chosen from 8 for a low energy and a wide gap. First the learned potential PET-MAD-S 1.6 quenched them from the melt at about 50 K/ps, with springs to keep hot anions from pairing. r²SCAN then aged each by keeping whichever of over 100 local disturbances lowered it, and r²SCAN+rVV10 relaxed it to zero stress. Plain r²SCAN then relaxed its atoms once more. Each site is a random Ga atom of a cell. The film only relaxes about the defect, and isn't melted or annealed with it, so an impurity that was there during growth may be bonded otherwise. Our plane-wave PAW DFT code relaxed each charge at fixed volume and spin, first in r²SCAN (500 eV) from distorted starts and from the neighbouring charges' structures, and then in HSE06 (450 eV) from the best of those, at the k-point (¼, ¼, ¼), with Γ too for the band edges. Spin–orbit coupling and zero-point motion are left out. Charged cells have Kumagai and Oba's correction, and vertical levels that of Gake et al., both in our own code, with the film's dielectric constants from perturbation theory in r²SCAN, at Γ in one to three of its cells.", "known_error": "In our tests, mostly on vacancies, H and main-group guests in oxides and nitrides, a site's thermodynamic level in HSE06 moved by 0.05 eV in VASP at the same structures (root mean square), by 0.2 in a cell four times as large, and by 0.2 with 60% more starts, which moved a mean of six sites by 0.1. Most hardly moved, and a few by 1 eV or more. Those starts moved HSE06's vertical levels by 0.4 eV, and formation energies in both HSE06 and r²SCAN by 0.2, apart from two sites in Si₃N₄. Where we compared them, HSE06's gaps of such cells lay from about 1.5 eV under measured ones (SiO₂ and AlN) to about 1 over (Nb₂O₅), so whether a level near an edge is in a real film's gap isn't settled.", "check_against_measurements": "In HSE06, eleven vertical levels in amorphous oxides were 0.9 eV from measured absorption, photoemission and detrapping energies (root mean square), which misses our bar of 0.6, though an absorption also has the attraction that these leave out. The error in a change was 1.2 eV, against 2.1 for predicting none. HSE06's thermodynamic levels in two silicate glasses failed against redox potentials in melts: under 80% of pairs were in order, and changes were worse than predicting none. A melt compensates each charge and these cells don't, and the errors follow the defect's charge, by about 1 eV for each unit.", "definitions": "A level is the Fermi level at which two relaxed charges are equal in energy, whatever barrier lies between them. A vertical level keeps the atoms of its first charge, and has no attraction between electron and hole. Each method's edges are its own highest filled and lowest empty levels of the same cell with nothing added. They can be tail states, and they and the film's own traps can lie on the miscoordinated atoms that a fast quench leaves. U is the level at which a charge gains an electron less that at which it loses one. It is given only at sites where every carrier is on or beside the defect, and the spin on the As changes in both steps with no bond between anions made or broken, so its mean needn't be the difference of the mean levels. A carrier counts as spread if under about half of it lies in a sphere of 15 atoms' volume. So small a cell can't hold a shallow, hydrogen-like state. A state with no unpaired electron is spin-restricted. Each method has its own state of each charge, which is the lowest that it found, except that one with a spread carrier has to be 0.7 eV lower to count, and one with a carrier trapped elsewhere 0.5 eV. Charges that weren't tried can be lower, as the film itself can trap further carriers. A bond is any contact within 0.45 Å of the covalent radii's sum that no third atom bridges at over 80°. Formation energies have the Fermi level at the method's own valence edge, and exchange atoms with black As and α-Ga. They leave out what the glass itself gained, where undoing the defect shows a gain. If the As held all the change, its formal valence would be the charge plus 3. An atom's spin or share is that in its Voronoi cell.", "charges_tried": ["+2", "+1", "0", "−1"], "site": "1 of 6", "place_angstrom": [10.14, 5.52, 5.84], "bonds_of_the_Ga_that_was_there_in_r2scan": "O at 1.91, O at 1.92, O at 1.93, O at 1.95, O at 2.04 Å", "the_host_cells_atoms_by_number_of_bonds_in_r2scan": {"Ga": {"4": 16, "5": 20, "6": 6}, "O": {"2": 1, "3": 50, "4": 12}}, "structure_before_relaxing_made_from_the_r2scan_host": {"lattice_angstrom": [[11.111, 0.098, 0.059], [0.102, 10.433, 0.263], [0.052, 0.265, 10.515]], "positions_angstrom": {"Ga1": [1.2, 8.9, 10.68], "Ga2": [6.72, 6.31, 1.29], "Ga3": [4.69, 10.46, 4.02], "Ga4": [2.4, 1.36, 5.32], "Ga5": [0.75, 6.71, 3.29], "Ga6": [3.93, 7.1, 3.35], "Ga7": [7.64, 6.76, 4.57], "Ga8": [7.87, 10.58, 6.47], "Ga9": [4.87, 10.24, 7.3], "Ga10": [8.64, 5.41, 9.49], "Ga11": [9.61, 8.95, 4.11], "Ga12": [8.02, 1.93, 9.23], "Ga13": [0.39, 2.63, 6.72], "Ga14": [7.77, 4.08, 3.4], "Ga15": [0.97, 6.97, 7.98], "Ga16": [3.79, 9.96, 0.9], "Ga17": [10.51, 0.43, 1.22], "Ga18": [8.23, 3.24, 6.55], "Ga19": [3.12, 8.26, 6.11], "Ga20": [4.16, 3.68, 3.56], "Ga21": [2.59, 4.76, 1.36], "Ga22": [6.22, 7.37, 7.66], "Ga23": [4.3, 7.14, -0.04], "Ga24": [2.93, 4.66, 9.01], "Ga25": [0.08, 9.61, 6.34], "Ga26": [8.02, 1.29, 3.11], "Ga27": [6.53, 9.09, 2.54], "Ga28": [5.93, 2.19, 5.08], "Ga29": [11.17, 5.56, 0.23], "Ga30": [2.01, 1.66, 2.13], "Ga31": [9.03, 7.78, 7.33], "Ga32": [10.0, 10.26, 9.36], "Ga33": [2.04, 0.91, 8.44], "Ga34": [4.84, 1.81, 9.4], "Ga35": [6.63, 9.51, 9.96], "Ga36": [2.34, 5.07, 5.67], "Ga37": [6.11, 4.3, 9.17], "Ga38": [0.19, 2.93, 9.98], "Ga39": [1.76, 9.59, 3.54], "Ga40": [5.45, 4.99, 6.27], "Ga41": [9.3, 7.79, 1.32], "O42": [0.67, 5.65, 4.84], "O43": [8.42, 4.74, 5.06], "O44": [9.87, 1.63, 9.94], "O45": [1.35, 1.06, 3.73], "O46": [4.57, 8.45, 7.22], "O47": [9.44, 6.3, 0.33], "O48": [6.98, 5.29, 10.53], "O49": [6.32, 3.35, 6.48], "O50": [10.19, 9.11, 7.94], "O51": [9.38, 10.47, 2.79], "O52": [3.31, 0.21, 2.27], "O53": [7.96, 6.62, 8.27], "O54": [5.05, 6.97, 1.65], "O55": [0.92, 10.22, 9.39], "O56": [5.86, 0.36, 5.68], "O57": [6.41, 2.52, 10.02], "O58": [6.35, 0.44, 2.95], "O59": [6.27, 6.57, 5.77], "O60": [1.62, 4.32, 10.32], "O61": [8.36, 1.51, 7.41], "O62": [7.78, 8.47, 3.81], "O63": [10.22, 7.58, 2.89], "O64": [8.16, 10.44, 9.82], "O65": [10.25, 4.5, 9.85], "O66": [0.38, 8.89, 4.62], "O67": [3.64, 5.74, 10.38], "O68": [8.52, 2.85, 2.34], "O69": [0.92, 5.52, 1.83], "O70": [4.03, 4.3, 5.38], "O71": [4.33, 3.49, 8.84], "O72": [3.28, 6.74, 5.17], "O73": [3.1, 8.75, 10.64], "O74": [2.18, 5.53, 7.55], "O75": [7.44, 8.9, 7.27], "O76": [5.54, 0.32, 8.58], "O77": [3.28, 0.93, 7.07], "O78": [2.23, 7.81, 2.95], "O79": [1.09, 9.78, 1.73], "O80": [7.93, 3.86, 8.5], "O81": [5.6, 9.77, 0.94], "O82": [10.49, 6.39, 7.51], "O83": [9.42, 10.05, 5.62], "O84": [0.97, 7.19, 9.83], "O85": [3.13, 3.08, 2.04], "O86": [3.21, 1.14, 9.99], "O87": [0.48, 1.89, 1.13], "O88": [9.24, 7.21, 5.5], "O89": [3.11, 9.82, 5.07], "O90": [5.81, 7.92, 9.49], "O91": [5.99, 3.47, 3.66], "O92": [4.11, 1.82, 4.41], "O93": [7.49, 8.07, 1.14], "O94": [7.46, 5.83, 2.9], "O95": [3.5, 5.32, 2.93], "O96": [1.15, 2.55, 8.43], "O97": [0.75, 0.82, 6.42], "O98": [10.28, 9.09, 0.47], "O99": [5.37, 5.64, 8.01], "O100": [1.76, 3.19, 5.65], "O101": [7.83, 1.84, 4.92], "O102": [1.56, 8.43, 7.06], "O103": [5.03, 8.63, 3.61], "O104": [10.06, 3.75, 6.6], "As105": [10.14, 5.52, 5.84]}}, "gap_in_hse06_ev": 3.86, "gap_in_r2scan_ev": 2.68, "levels": [{"charges": "+2/+1", "above_valence_edge_in_hse06_ev": 2.84, "below_conduction_edge_in_hse06_ev": 1.03, "above_valence_edge_in_r2scan_ev": 1.79}, {"charges": "+1/0", "above_valence_edge_in_hse06_ev": 2.0, "below_conduction_edge_in_hse06_ev": 1.86, "above_valence_edge_in_r2scan_ev": 1.17}, {"charges": "0/−1", "above_valence_edge_in_hse06_ev": 4.86, "below_conduction_edge_in_hse06_ev": -1.0, "above_valence_edge_in_r2scan_ev": 3.94, "notes_on_hse06": ["Here it lies above the conduction edge, so charge −1 is at best metastable."]}, {"charges": "+2/0", "above_valence_edge_in_hse06_ev": 2.42, "below_conduction_edge_in_hse06_ev": 1.44, "above_valence_edge_in_r2scan_ev": 1.48}], "vertical_levels": [{"from_charge": "+1", "to_charge": "+2", "above_valence_edge_in_hse06_ev": 0.75, "below_conduction_edge_in_hse06_ev": 3.12}, {"from_charge": "+1", "to_charge": "0", "above_valence_edge_in_hse06_ev": 3.49, "below_conduction_edge_in_hse06_ev": 0.38}, {"from_charge": "0", "to_charge": "+1", "above_valence_edge_in_hse06_ev": 0.52, "below_conduction_edge_in_hse06_ev": 3.35}, {"from_charge": "−1", "to_charge": "0", "above_valence_edge_in_hse06_ev": 2.7, "below_conduction_edge_in_hse06_ev": 1.16}], "u_by_charge_in_hse06_ev": {"+1": -0.84, "0": 2.86}, "states_in_hse06": [{"charge": "+2", "unpaired_electrons": 0, "lowest_of_the_charges_tried_at_fermi_levels": "below 2.42 eV", "formation_energy_in_r2scan_ev": 0.12, "correction_included_in_hse06_ev": 0.71, "bonds_of_the_added_As": "O at 1.73, O at 1.74, O at 1.78, O at 1.80, O at 1.89 Å", "unpaired_electrons_tried_in_either_method": [0], "starts": {"HSE06": 1, "r²SCAN": 7}, "largest_force_ev_per_angstrom": 0.021, "relaxed_positions_of_atoms_that_moved_over_0.15_angstrom": {"Ga11": [9.64, 9.09, 4.05], "Ga14": [7.76, 4.13, 3.21], "Ga18": [8.27, 3.11, 6.74], "Ga31": [8.93, 7.91, 7.37], "Ga36": [2.51, 5.01, 5.76], "O42": [0.45, 5.64, 4.8], "O43": [8.71, 5.05, 4.79], "O49": [6.48, 3.41, 6.41], "O82": [10.61, 6.09, 7.36], "O88": [9.3, 7.19, 5.63], "O94": [7.3, 5.86, 2.88], "O104": [10.02, 3.81, 6.39]}}, {"charge": "+1", "unpaired_electrons": 1, "carriers": "on or beside the defect", "formation_energy_in_r2scan_ev": 1.91, "correction_included_in_hse06_ev": 0.21, "bonds_of_the_added_As": "O at 1.79, O at 1.86, O at 1.94, O at 1.96, O at 2.12 Å", "atoms_with_most_spin": [{"atom": "As105", "spin": 0.29}, {"atom": "O42", "spin": 0.2, "from_the_added_atom_angstrom": 1.9, "bonds": "Ga at 1.91, As at 1.94, Ga at 1.99 Å"}, {"atom": "O43", "spin": 0.17, "from_the_added_atom_angstrom": 2.1, "bonds": "Ga at 1.90, Ga at 1.98, As at 2.12 Å"}, {"atom": "O104", "spin": 0.12, "from_the_added_atom_angstrom": 2.0, "bonds": "Ga at 1.79, Ga at 1.95, As at 1.96 Å"}], "unpaired_electrons_tried_in_either_method": [1], "starts": {"HSE06": 1, "r²SCAN": 16}, "largest_force_ev_per_angstrom": 0.034, "relaxed_positions_of_atoms_that_moved_over_0.15_angstrom": {"Ga7": [7.53, 6.92, 4.55], "Ga11": [9.64, 9.1, 4.02], "O42": [0.74, 5.8, 4.88], "O43": [8.32, 4.61, 5.2], "O82": [10.54, 6.3, 7.33]}}, {"charge": "0", "unpaired_electrons": 0, "carriers": "on or beside the defect", "lowest_of_the_charges_tried_at_fermi_levels": "above 2.42 eV", "formation_energy_in_r2scan_ev": 3.08, "bonds_of_the_added_As": "O at 1.78, O at 1.89, O at 1.96, O at 2.20 Å", "unpaired_electrons_tried_in_either_method": [0, 2], "starts": {"HSE06": 1, "r²SCAN": 21}, "largest_force_ev_per_angstrom": 0.05, "relaxed_positions_of_atoms_that_moved_over_0.15_angstrom": {"Ga7": [7.51, 7.01, 4.6], "Ga11": [9.65, 9.09, 4.05], "Ga14": [7.63, 4.1, 3.61], "Ga18": [8.15, 3.14, 6.68], "Ga36": [2.54, 5.09, 5.71], "Ga40": [5.81, 4.87, 6.21], "O42": [0.86, 5.86, 4.9], "O43": [7.68, 4.57, 5.42], "O49": [6.15, 3.03, 6.74], "O56": [5.76, 0.24, 5.58], "O59": [6.2, 6.72, 5.8], "O62": [7.81, 8.62, 3.78], "O68": [8.54, 2.97, 2.58], "O70": [4.21, 4.33, 5.38], "O82": [10.6, 6.27, 7.24], "O91": [5.95, 3.3, 3.63], "O94": [7.42, 5.87, 3.07], "O99": [5.55, 5.54, 7.96], "O101": [7.74, 1.7, 4.97], "O104": [9.97, 3.62, 6.55], "As105": [10.24, 5.6, 5.63]}}, {"charge": "−1", "unpaired_electrons": 1, "carriers": "on or beside the defect", "formation_energy_in_r2scan_ev": 7.02, "correction_included_in_hse06_ev": 0.08, "bonds_of_the_added_As": "O at 1.84, O at 1.92, O at 2.20 Å", "atoms_with_most_spin": [{"atom": "As105", "spin": 0.56}], "other_minima": [{"uncorrected_energy_over_this_in_hse06_ev": 0.08, "unpaired_electrons": 1}], "unpaired_electrons_tried_in_either_method": [1], "starts": {"HSE06": 2, "r²SCAN": 18}, "largest_force_ev_per_angstrom": 0.028, "relaxed_positions_of_atoms_that_moved_over_0.15_angstrom": {"Ga7": [7.57, 6.98, 4.62], "Ga14": [7.64, 4.08, 3.63], "Ga18": [8.08, 3.07, 6.69], "Ga36": [2.57, 5.12, 5.69], "Ga40": [5.83, 4.87, 6.2], "O42": [1.0, 5.89, 4.84], "O43": [7.67, 4.53, 5.44], "O49": [6.1, 3.0, 6.74], "O56": [5.76, 0.21, 5.57], "O59": [6.23, 6.71, 5.8], "O61": [8.26, 1.34, 7.53], "O64": [8.16, 10.38, 9.96], "O68": [8.58, 2.94, 2.62], "O70": [4.23, 4.35, 5.36], "O72": [3.45, 6.79, 5.16], "O82": [10.61, 6.37, 7.29], "O88": [9.16, 7.42, 5.46], "O91": [5.95, 3.29, 3.61], "O94": [7.45, 5.84, 3.08], "O99": [5.55, 5.53, 7.96], "O101": [7.72, 1.7, 5.0], "O104": [9.88, 3.42, 6.73], "As105": [10.56, 5.3, 5.8]}}]}